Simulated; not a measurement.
{"formula": "BaAgTaS4", "space_group": "P2_1/m", "property": "relaxed structure and formation energy", "method": {"name": "r²SCAN+rVV10", "program": "dft", "known_error": "On compounds with a large volume per atom in our tests, it missed measured formation enthalpies by 0.06 eV per atom and volumes by 1.7% on average. Its competing phases and elements may have used one too. Put on one zero, their energies agreed within 0.13 meV per atom in nine of ten, but about one magnetic run in fifty ended in another state."}, "notes": ["The values with spin–orbit coupling rest on a further run, with no atom moved. All the others leave it out.", "The hull is built from a list of measured and predicted phases of these elements, in the same method. Most of those were relaxed by a learned potential and then loosely by DFT, which in a few left the potential's cell as it was.", "In our tests the cohesive energies of 22 transition metals missed by 0.4 eV per atom on average, and a compound carries its elements' errors in proportion.", "A label such as S1 counts that element's sites, in the structure's order.", "The formation energy is relative to fcc Ag, bcc Ba, bcc Ta and orthorhombic S₈.", "Our list of phases has no other structure of this formula, so none was compared.", "r²SCAN+rVV10 puts Cu's and Ag's filled d levels too high, so such a compound's gap is typically 0.6 to 1.1 eV too narrow, and can close."], "values": {"formation_energy_eV_per_atom": -1.278, "energy_above_hull_meV_per_atom": 68, "cohesive_energy_eV_per_atom": 5.0, "band_gap_eV": 2.33, "gap_is_direct": false, "least_direct_gap_eV": 2.51, "density_g_per_cm3": 5.14, "volume_Å3_per_atom": 25.61, "magnetic_order": "none", "formation_energy_with_spin_orbit_eV_per_atom": -1.276, "band_gap_with_spin_orbit_eV": 2.3, "least_direct_gap_with_spin_orbit_eV": 2.48, "dimensions_of_bonding": 3, "is_polar": false, "nearest_neighbours_Å": {"Ta–S": 2.27, "Ag–S": 2.5, "Ba–S": 3.13}, "neighbours": {"Ag": "4 S (1 at 2.50, 2 at 2.66 and 1 at 2.80 Å) and 2 Ta at 3.05 and 3.15 Å [AgS₄, with angles of 85, 93, 95 and 137°]", "Ba": "9 S at 3.13 to 3.63 Å", "Ta": "4 S (3 at 2.27 and 1 at 2.30 Å) and 2 Ag at 3.05 and 3.15 Å [TaS₄ tetrahedron, angles 104 to 115°]", "S1": "1 Ta at 2.30 Å, 1 Ag at 2.80 Å (Ta–S–Ag 73°) and 4 Ba (1 at 3.16, 1 at 3.62 and 2 at 3.63 Å)", "S2": "1 Ta at 2.27 Å, 1 Ag at 2.50 Å (Ta–S–Ag 79°) and 1 Ba at 3.13 Å", "S3": "1 Ta at 2.27 Å, 1 Ag at 2.66 Å (Ta–S–Ag 79°) and 2 Ba at 3.19 and 3.44 Å"}, "shortest_distances_of_other_pairs_Å": {"Ba–Ta": 3.74, "Ag–Ba": 3.98}, "lowest_mixture_of_other_formulas": [{"formula": "Ba5Ta4S15", "space_group": "C2/m", "share_of_atoms": 0.686, "formation_energy_eV_per_atom": -1.766, "structure_is_from": "our own calculations"}, {"formula": "Ag2S", "space_group": "P2_1/c", "share_of_atoms": 0.171, "formation_energy_eV_per_atom": -0.107, "structure_is_from": "the Materials Project"}, {"formula": "AgTaS3", "space_group": "Cmcm", "share_of_atoms": 0.143, "formation_energy_eV_per_atom": -0.815, "structure_is_from": "the Materials Project"}], "energy_above_that_mixture_meV_per_atom": 68}, "structure": {"cell": {"a": 6.109, "b": 7.137, "c": 8.509, "beta": 104.92}, "sites": [["Ag", "2e", 0.2174, 0.25, 0.3802], ["Ba", "2e", 0.2552, 0.25, 0.92], ["Ta", "2e", 0.7017, 0.25, 0.3144], ["S", "2e", 0.8604, 0.25, 0.0973], ["S", "2e", 0.9543, 0.25, 0.5619], ["S", "4f", 0.4649, -0.0007, 0.2714]], "relaxed_in": "r²SCAN+rVV10", "before_relaxation": {"source": "a calculated one from the Alexandria database", "space_group": "P2_1/m", "cell": {"a": 6.146, "b": 8.013, "c": 8.399, "beta": 103.07}, "sites": [["Ag", "2e", 0.2066, 0.25, 0.3399], ["Ba", "2e", 0.276, 0.25, 0.901], ["Ta", "2e", 0.7058, 0.25, 0.2985], ["S", "2e", 0.8642, 0.25, 0.0753], ["S", "2e", 0.9614, 0.25, 0.5423], ["S", "4f", 0.4727, 0.0222, 0.2634]]}}, "notes_on_the_results": {"notes": ["DFT reaches this structure both by itself and after a learned potential has taken the relaxation's first steps. No distortion of lower symmetry was looked for, except any that an order of spins or orbitals brings, so the crystal may be unstable against one.", "Through its 4 S, Ag shares a face with 1 Ba, edges with 2 Ta, and corners with 6 Ba. Through its 9 S, Ba shares faces with 1 Ag, 2 Ba and 1 Ta, edges with 2 Ba and 2 Ta, and corners with 6 Ag, 4 Ba and 2 Ta. Through its 4 S, Ta shares a face with 1 Ba, edges with 2 Ag and 2 Ba, and corners with 2 Ba.", "No moments survive from a start with parallel spins.", "The band gap is indirect, from a point near k = (0.5, 0.08, 0) to a point near k = (0.12, 0, −0.21). The least direct gap lies at the zone-boundary point k = (0.5, 0, 0). Here k is in the reciprocal axes of the conventional cell."]}, "run_times": {"relaxation_and_ground_state": ["The learned potential PET-MAD, first guess at the structure, which DFT may not use (14 atoms): 19 s on 4 vCPUs (AMD EPYC).", "r²SCAN+rVV10 single point, 3 runs (14 atoms, 24 k-points): from 12 s to 24 s (spin-polarised) on 4 vCPUs, summing to 59 s.", "r²SCAN+rVV10 single point (14 atoms, 120 k-points): 9 s on 16 vCPUs (AMD EPYC).", "r²SCAN+rVV10 relaxation, 3 runs (14 atoms): from 8 s (24 k-points, 2 steps) to 12 s (24 k-points, 7 steps) on 16 vCPUs (AMD EPYC), summing to 29 s.", "r²SCAN+rVV10 single point with band energies, 2 runs (14 atoms, 24 k-points): 9 s (bands at 50 k-points) and 16 s (bands at 88 k-points) on 16 vCPUs (AMD EPYC).", "r²SCAN+rVV10 single point with band energies (14 atoms, 24 k-points, bands at 8 k-points): 13 s on 4 vCPUs (AMD EPYC).", "r²SCAN+rVV10+SOC single point with band energies (14 atoms, 24 k-points, bands at 15 k-points): 13 s on 16 vCPUs (AMD EPYC).", "Together these used 26 vCPU-minutes."]}}